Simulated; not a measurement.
{"fragment": "O", "formula": "O", "covered_by": "CH2CHCH2*, 3 in the cell, or 2.8 a nm²", "face": "Rh(211)", "about": "Part of a network of reactions for the thermal atomic layer deposition of Rh on itself. The slab was cut from the crystal at rev-vdW-DF2's lattice (a = 3.811 Å), and is 8.4 Å thick, with its lowest 50% of atoms held. It has (111) terraces three atoms wide, between (100) steps. In rev-vdW-DF2's tests of this slab with Cl, CO and an adatom, a finer k-mesh than the energies' moved an energy of adsorption by up to 0.02 eV (1.3%), a wider cell (where the site was the same) by 0.006 eV (0.4%), and more held layers by 0.03 eV (1.7%), where the percentages are of those energies' mean size. The clean slab has no moment in rev-vdW-DF2, but r²SCAN+rVV10 has a magnetic state that is 2 meV an atom lower, which isn't used.", "method": "Plane-wave PAW DFT in our DFT code. rev-vdW-DF2 made the structures and vibrations, from starts that learned potentials proposed, and r²SCAN+rVV10, optB88-vdW and RPBE are single points on those structures. optB88-vdW is close kin to rev-vdW-DF2, so their agreement shows little. RPBE has no dispersion, so it binds large fragments too weakly, to the slab and to each other. A star marks what is adsorbed. Energies are electronic, with no zero-point energy unless they say so. PET-MAD ran with D3 dispersion. The slab is Rh72, with its lowest 36 atoms held, in a cell of 1.07 nm² by 25 Å, with a dipole correction. Its k-mesh is 2×2 shifted for structures and 3×3 for energies, which are extrapolated from a Gaussian smearing of 0.2 eV. Each energy had a search for lower electronic states. rev-vdW-DF2's also tested for a magnet, and the other methods have spin only where it found one. In a bond or a structure the slab's atoms are marked (s) and the layer's (l), and z is from the slab's highest atom under the layer alone. Atoms count as bonded within 1.22 times the sum of their covalent radii plus 0.1 Å, and hollows of different stacking aren't told apart. Wavenumbers are with the slab held still, so by the reduced mass the stretch of a bond to one of its atoms is too low, by up to about half where that atom is much the lighter. The layer is held still too, so the stretch of a heavy atom's bond to one of its light atoms can be several times too low. The layer's copies are spectators, and whatever the equation names is added to them. Every structure has that same count, which stay whole on the slab but are arranged anew, and its energy is taken against the layer alone, as its own search arranged it, which needn't be the lowest way. What is added can squeeze the spectators into the rest of a small cell, which can cost more than on a wide face at this coverage. Only a metal atom that is added, bare or in a complex, may bond to spectators, and not if one of its ligands is their like. Any other bond to one counts as another species, and so as another step. Whether such a layer would form, or last at a process's temperature, isn't tested here.", "the_layer_alone_in_rev-vdW-DF2": {"copies_by_their_bonds": {"C to 1 Rh (×3)": 3}}, "known_errors": ["Against 9 binding energies of H, O and small molecules on Ru, Rh and Ir, derived from measurements, the mean absolute error was 0.33 eV (29% of the mean size) in rev-vdW-DF2, 0.49 (43%) in r²SCAN+rVV10, 0.33 (29%) in optB88-vdW and 0.29 (25%) in RPBE. In rev-vdW-DF2, all of them were too strong. RPBE's error is mostly that of NH₃ and two alkanes, which it binds too weakly or not at all. In rev-vdW-DF2, 7 differences between them of over 0.2 eV (0.61 on average) were 25% off, and 100% had the right sign. So rev-vdW-DF2 missed our pass mark (0.2 eV and 25%, with differences under 50% off and 85% right in sign). Trends between faces are barely tested. No measured case had a halogen, a precursor or a large ligand, or was on Mo or a compound.", "That check is of clean faces. Among spectators only two values were checked, water's binding among O on Ru and CO's barrier to burning among O on Rh (with 0.44 of a layer, against the measured 0.5), and the mean absolute error was 0.18 eV (20% of the mean size) in rev-vdW-DF2, 0.33 (37%) in r²SCAN+rVV10, 0.18 (21%) in optB88-vdW and 0.27 (30%) in RPBE. These are too few for a pass.", "A lower arrangement may exist. A fragment that is no step's reactant has seldom had such a start.", "Of 161 random states and tops on covered faces, a search twice as long from another seed found one lower by over 0.1 eV for 29 (18%), by 1.12 eV at most, and only a higher one for 25. It found one for 1 of the 2 that had none.", "In 14 random cases with no spin in the narrower cells, VASP's r²SCAN+rVV10 gave the saddles' heights over their two ends within 0.008 eV of this program's on average (1.0% of their mean size), and 0.04 eV at worst."], "search": "The learned potential PET-MAD relaxed 68 starts, and then 32 changes to the lowest. Some were set aside, as a spectator broke up (10 starts); it bonded to a spectator (1 start). Another learned potential relaxed the lowest again. DFT relaxed 5 of the proposed structures.", "reaction": "H2O(g) → O* + H2(g)", "its_energy_eV": {"covered": {"rev-vdW-DF2": 0.43, "r²SCAN+rVV10": 0.44, "optB88-vdW": 0.33, "RPBE": 1.0, "range": "0.67 eV, 122% of their mean size (0.11 eV without RPBE)", "signs": "agree"}, "clean": {"rev-vdW-DF2": 0.09, "r²SCAN+rVV10": 0.11, "optB88-vdW": 0.03, "RPBE": 0.37}}, "rise_from_the_clean_face_eV": {"rev-vdW-DF2": 0.33, "r²SCAN+rVV10": 0.33, "optB88-vdW": 0.3, "RPBE": 0.62, "range": "0.32 eV, 81% of their mean size (0.03 eV without RPBE)", "signs": "agree"}, "in_rev-vdW-DF2": {"bonded": "O to 2 Rh", "bonded_on_the_clean_face": "O to 2 Rh", "bonds_to_the_slab_Å": {"O1–Rh(s)": [1.89, 1.9]}, "bader_charge_e": -0.76, "work_function_eV": {"the_layer_alone": 4.25, "with_it": 4.45}, "wavenumbers_cm-1": "145 416 535", "to_the_nearest_spectators_Å": ["O1–H(l) 2.19", "O1–H(l) 3.11", "O1–H(l) 3.21"], "structure_Å": "O1 0.00 0.00 1.31; Rh(s) -1.17 0.71 0.00; Rh(s) 0.89 -1.04 -0.01; H(l) 1.77 1.28 1.11; H(l) 2.43 -1.58 2.43; H(l) -1.80 2.46 2.31"}, "run_times": ["a search for a fragment's layers with the learned potential PET-MAD (152 atoms): 5,100 s on 16 vCPUs (AMD EPYC).", "anneals by molecular dynamics, and relaxations with a learned potential, and not DFT (96 atoms): 37 s on one shared H100.", "relaxations with a learned potential, and not DFT, 2 runs (96 to 97 atoms): 2 s each on one shared H100.", "rev-vdW-DF2 relaxation of a slab in our DFT code, 10 runs (96 to 97 atoms): 183 to 557 s each on 16 vCPUs (AMD EPYC, Intel Xeon).", "rev-vdW-DF2 single point on a slab in our DFT code, with a search for lower electronic states, 5 runs (96 to 97 atoms): 27 to 535 s each on 16 vCPUs (AMD EPYC).", "a search for a fragment's poses with the learned potential PET-MAD (73 atoms): 37 s on 16 vCPUs (AMD EPYC).", "a search for a fragment's poses among spectators with the learned potential PET-MAD (97 atoms): 393 s on 16 vCPUs (AMD EPYC).", "r²SCAN+rVV10 single point on a slab in our DFT code, with a search for lower electronic states, 2 runs (96 to 97 atoms): 204 to 517 s each on 16 vCPUs (AMD EPYC, Intel Xeon).", "optB88-vdW single point on a slab in our DFT code, with a search for lower electronic states, 2 runs (96 to 97 atoms): 161 to 189 s each on 16 vCPUs (Intel Xeon).", "RPBE single point on a slab in our DFT code, with a search for lower electronic states, 2 runs (96 to 97 atoms): 71 to 103 s each on 16 vCPUs (Intel Xeon).", "rev-vdW-DF2 force constants of an adsorbate by finite differences in our DFT code (97 atoms): 253 s on 16 vCPUs (Intel Xeon)."]}